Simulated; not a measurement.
{"formula": "NiNF", "space_group": "P-3m1", "property": "effective masses", "method": {"name": "r²SCAN+rVV10 without spin–orbit coupling or phonons, as the bare bands' conductivity masses, averaged over each edge's carriers at 300 K", "program": "The DFT code and BoltzTraP2 26.3.1", "known_error": "We have no test on magnets or on bands as narrow as its holes', whose masses depend strongly on the functional, and whose real carriers often hop as small polarons."}, "notes": ["A carrier's mass is the harmonic mean over directions.", "The distance to the next band is the least at one k-point, among the states within 0.1 eV of the edge.", "A density-of-states mass is that of one band with both spins which would hold as many carriers.", "The moments are held in their order, which a real crystal may have lost at 300 K. Another order, even of nearly the same energy, can halve or double a heavy mass.", "Coordinates of k are in the reciprocal axes of the conventional cell.", "The remaining notes are on the crystal's structure and ground state.", "Without a U, the gap in r²SCAN+rVV10 of a compound with moments on an open d shell can be several times too narrow.", "r²SCAN+rVV10 can choose the wrong magnetic order, or give one to a crystal that really has none."], "caution": "Some of these results are doubtful; see the notes after them.", "values": {"electron_mass_mₑ": 0.89, "electron_masses_by_direction_mₑ": {"in the ab plane": 0.63, "along c": 5.2}, "electron_density_of_states_mass_mₑ": 1.6, "effective_density_of_conduction_states_at_300_K_per_cm3": 5.2e+19, "conduction_bottom_at": "L", "distance_to_the_next_conduction_band_of_its_spin_eV": 2.88, "distance_to_the_conduction_bottom_of_the_other_spin_eV": 1.85, "hole_mass_mₑ": 9.8, "hole_masses_by_direction_mₑ": {"in the ab plane": 9.6, "along c": 10}, "hole_density_of_states_mass_mₑ": 16, "effective_density_of_valence_states_at_300_K_per_cm3": 1.6e+21, "valence_top_at": "near k = (0.26, 0, 0.21)", "distance_to_the_next_valence_band_of_its_spin_eV": 0.0, "distance_to_the_valence_top_of_the_other_spin_eV": 0.1}, "structure": {"cell": {"a": 2.982, "c": 7.611}, "sites": [["Ni", "2d", "1/3", "2/3", 0.2142], ["N", "2c", 0, 0, 0.082], ["F", "2d", "1/3", "2/3", 0.6471]], "relaxed_in": "r²SCAN+rVV10", "starting_structure": "a calculated one from the Alexandria database"}, "ground_state": {"method": "r²SCAN+rVV10", "program": "dft", "energy_above_hull_meV_per_atom": 152, "magnetic_order": "ferromagnetic", "kind_of_order_is_decided_in_this_method": false}, "notes_on_the_results": {"notes": ["HSE06 puts the valence top at A, so the holes' masses may differ from these.", "The gap of these bands, 0.42 eV, is well under HSE06's, 1.22, but HSE06 can overstate the gaps of such compounds, so either may be the nearer.", "The real crystal may be a metal, without these band edges.", "The remaining notes are on the crystal's structure and ground state.", "The magnetic order is undecided, since the lowest states are too close to rank with confidence.", "The gap depends on the order: in r²SCAN+rVV10 and on the same k-points, another state, with opposed spins and no net moment, has a gap that is 0.08 eV wider."]}, "run_times": {"this_property": ["r²SCAN+rVV10 single point with band energies, 6 runs (6 atoms, 1,944 k-points, spin-polarised): from 6 s (bands at 119 k-points) to 14 s (bands at 320 k-points) on 16 vCPUs (AMD EPYC), summing to 65 s.", "BoltzTraP2, band interpolation and Boltzmann transport (6 atoms, 5 bands, 631 irreducible k-points): 15 s on 4 vCPUs (AMD EPYC).", "Together these used 18 vCPU-minutes."]}}